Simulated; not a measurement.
{"material": "amorphous Ge₁₇Sb₁₇Te₆₆", "family": "chalcogenide glasses", "design": {"Ge": 17, "As": 0, "Sb": 17, "Si": 0, "Ga": 0, "chalcogens": {"Te": 100}}, "nominal_atomic_percent": {"Ge": 17, "Sb": 17, "Te": 66.0}, "method": "A learned potential (a NEP fitted to r²SCAN-D3) cooled 16 melts of about 400 atoms from 1400 K at 0.5 K/ps in LAMMPS. The melts were cooled under 0.1 GPa, which was then released. The densities and neighbours are the potential's, at 300 K, over the 16 that stayed amorphous. The mean coordination counts an atom's neighbours, which lie within 1.18 times the sum of the covalent radii. The neighbours are counted in the same way. The rest are means over small cells, which the potential quenched faster. r²SCAN-D3 in the DFT code relaxed the atoms without spin, in a cell whose volume the potential had set, and HSE06 was run on the result. A gap lies between a cell's highest filled and lowest empty levels at Γ. The gap without tail states leaves about four orbitals per hundred atoms out of each band. The formation energy is from the elements' crystals, with no correction. The quench is many orders of magnitude faster than any real melt's, and the glass has no hydrogen or pores, so a deposited film may be denser or lighter. This composition may crystallise or unmix when it is really melted. In tests r²SCAN-D3 lowered the potential's resting cells by 20 to 75 meV/atom, so the potential's structures are approximate.", "check_against_measurements": {"summary": "This method's density was compared with 44 bulk chalcogenide glasses. It was 5% low on average and 12% low at worst, and a change between any two was off by 4.4% (root mean square). Between like glasses of one series it did no better than keeping the volume of an atom constant. The error follows the composition, for a reason that is unchecked. Ge–As–Se glasses with at most 25% Ge and at least 60% Se were 6 to 10% too light and GeS₂ 12%, while selenides with 33 to 40% Ge were within 2%, glasses with Ga within about 3%, and tellurides 0 to 5% too light. The number density is the same quantity over the known mean mass, so it has the same errors. No deposited film was compared, and nor was any gap, formation energy or coordination number.", "properties": {"density": {"bar": "met", "least_change_taken_as_resolved": "13%"}, "number density": {"bar": "met", "least_change_taken_as_resolved": "13%"}}}, "density_g_per_cm3": {"mean": 5.711, "standard_error": 0.01}, "atoms_per_nm3": {"mean": 29.33, "standard_error": 0.051}, "mean_coordination": {"mean": 2.941, "standard_error": 0.016}, "formation_energy_ev_per_atom": {"mean": 0.023, "standard_error": 0.003}, "r2scan_gap_ev": {"mean": 0.472, "standard_error": 0.052}, "r2scan_gap_without_tail_states_ev": {"mean": 0.925, "standard_error": 0.034}, "hse06_gap_ev": {"mean": 0.708, "standard_error": 0.062}, "hse06_gap_without_tail_states_ev": {"mean": 1.213, "standard_error": 0.041}, "each_glass_density_g_per_cm3": [5.716, 5.686, 5.738, 5.69, 5.688, 5.66, 5.752, 5.771, 5.715, 5.659, 5.643, 5.707, 5.763, 5.731, 5.698, 5.762], "neighbours": {"Ge": {"Ge": {"number": 0.094, "distance_angstrom": 2.571}, "Sb": {"number": 0.017, "distance_angstrom": 2.79}, "Te": {"number": 3.676, "distance_angstrom": 2.725}}, "Sb": {"Ge": {"number": 0.017, "distance_angstrom": 2.79}, "Sb": {"number": 0.013, "distance_angstrom": 3.057}, "Te": {"number": 3.875, "distance_angstrom": 2.98}}, "Te": {"Ge": {"number": 0.947, "distance_angstrom": 2.725}, "Sb": {"number": 0.998, "distance_angstrom": 2.98}, "Te": {"number": 0.53, "distance_angstrom": 2.942}}}, "small_cells": {"asked": 6, "relaxed": 6, "with_hse06": 6, "whose_relaxation_ended_early": 0, "with_crystalline_order": 0}, "run_times": ["a learned potential's quench at 0.5 K/ps in LAMMPS, 4 melts to a run, 4 runs (400 atoms): 5,515 to 7,130 s each on 4 vCPUs (AMD EPYC).", "a learned potential's quench of 6 small cells in LAMMPS (82 atoms): 229 s on 4 vCPUs (AMD EPYC).", "r²SCAN-D3 relaxation, 6 runs (82 to 83 atoms): 209 to 888 s each on 16 vCPUs (AMD EPYC, Intel Xeon).", "r²SCAN-D3 single point, 6 runs (82 to 83 atoms): 11 to 25 s each on 16 vCPUs (AMD EPYC, Intel Xeon).", "HSE06 single point, 6 runs (82 to 83 atoms): 39 to 93 s each on 16 vCPUs (AMD EPYC, Intel Xeon)."]}